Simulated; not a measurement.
{"formula": "SrMg14NiO16", "space_group": "P4/mmm", "property": "altermagnetism and spin splitting", "method": {"name": "r²SCAN+U (U = 2.4 eV on Ni)", "program": "dft", "known_error": "Its classing of a given order agreed with a second analysis for all 137 antiferromagnets in our tests, so it is as sure as the calculated order and structure."}, "notes": ["The remaining notes are on the crystal's structure and ground state.", "In our tests on oxides of divalent Mn or Ni, the gap in r²SCAN with a U was mostly too narrow, by up to 1.8 eV.", "r²SCAN+U can choose the wrong magnetic order, or give one to a crystal that really has none."], "values": {"is_altermagnet": false, "largest_spin_moment_within_a_sphere_μB": 1.68}, "structure": {"cell": {"a": 8.547, "c": 4.337}, "sites": [["Sr", "1a", 0, 0, 0], ["Mg", "2f", 0, 0.5, 0], ["Mg", "4j", 0.2564, 0.2564, 0], ["Mg", "4m", 0.2598, 0, 0.5], ["Mg", "4o", 0.2526, 0.5, 0.5], ["Ni", "1c", 0.5, 0.5, 0], ["O", "1b", 0, 0, 0.5], ["O", "1d", 0.5, 0.5, 0.5], ["O", "2e", 0, 0.5, 0.5], ["O", "4k", 0.2507, 0.2507, 0.5], ["O", "4l", 0.2721, 0, 0], ["O", "4n", 0.2538, 0.5, 0]], "relaxed_in": "r²SCAN+U (U = 2.4 eV on Ni)", "starting_structure": "a calculated one from the Materials Project"}, "ground_state": {"method": "r²SCAN+U", "program": "dft", "energy_above_hull_meV_per_atom": 99, "magnetic_order": "antiferromagnetic"}, "notes_on_the_results": {"notes": ["In the calculated order, spins are opposed in all of the Ni–Ni pairs at 4.34 Å. The real crystal's pattern can be another.", "It isn't an altermagnet, since a translation takes one spin's atoms to the other's, which makes the two spins' bands the same at every k-point. None of the orders that were searched is one."]}}